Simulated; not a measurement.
{"formula": "YbHgPb", "space_group": "P6_3/mmc", "property": "surface energy and work function", "of": {"face": "(1 1 -2 0)", "termination": "YbHgPb, with YbHgPb at 2.54 Å beneath it as cut"}, "method": {"name": "r²SCAN on a slab", "program": "dft", "known_error": "In our r²SCAN tests, work functions were 0.2 eV too low on average and up to 0.7 (37 faces of 16 crystals), and five elements' mean surface energies within 21% of measurement; compounds' are untested."}, "notes": ["The surface stress is rough: in our test on one face of a metal, it went from 0.8 to 1.9 N/m with the mesh and the thickness.", "The cut breaks 12.6 Yb–Hg (3.44 Å), 12.6 Yb–Pb (3.44 Å) and 6.3 Hg–Pb (2.93 Å) bonds per nm², for the two new faces together.", "The slab is bare and stoichiometric. A learned potential (PET-OMat) chose its cut and starting positions, from which r²SCAN relaxed it, with its middle held. A reconstruction may have been missed, and no other thickness was tried.", "The values leave out spin–orbit coupling.", "The remaining notes are on the crystal's structure and ground state.", "A real form can lie above another if it is made at high pressure or temperature. DFT can also misrank two forms, as r²SCAN puts rutile above anatase, and hcp Co above bcc.", "r²SCAN binds trivalent Yb too weakly, by about 0.6 eV for each Yb atom beyond its usual error, and divalent YbCl₂ by 0.4, in our tests against measurement. It also puts Yb's filled 4f levels too high, which narrows the gap of a compound of divalent Yb or closes it."], "caution": "Some of these results are doubtful; see the notes after them.", "structure": {"cell": {"a": 5.083, "c": 7.201}, "sites": [["Yb", "2a", 0, 0, 0], ["Hg", "2c", "1/3", "2/3", 0.25], ["Pb", "2d", "1/3", "2/3", 0.75]], "relaxed_in": "r²SCAN", "starting_structure": "a calculated one from the Materials Project", "slab": {"atoms": 30, "thickness_A": 12.7, "surface_cell": {"a": 7.2, "b": 8.8, "gamma": 90.0}}}, "values": {"surface_energy_J_per_m2": 0.49, "work_function_eV": 3.96, "tensile_surface_stress_averaged_over_directions_N_per_m": 1.9, "outer_atoms_move_out_from_slab_middle_A": {"Yb": -0.17, "Hg": 0.4, "Pb": 0.16}}, "ground_state": {"method": "r²SCAN", "program": "dft", "energy_above_hull_meV_per_atom": 111, "magnetic_order": "none"}, "notes_on_the_results": {"notes": ["Relaxed in a learned potential, the crystal itself gains a little by distorting, which may have lowered this surface energy by up to 0.03 J/m².", "The remaining notes are on the crystal's structure and ground state.", "Another structure of this formula, one built by analogy with a form of EuHgPb, in space group P6_3mc, lies 77 meV per atom below the crystal.", "Spin–orbit coupling takes the ground state's density of states at the Fermi level from 0.74 to 1.58 per eV per atom. So large a change may come from a sharp peak, and is then unreliable."]}, "run_times": {"this_property": ["The learned potential PET-OMat, first guess at the structure, which DFT may not use (6 atoms): 8 s on 4 vCPUs (AMD EPYC).", "The learned potential PET-OMat, screening and relaxations of candidate slabs, 3 runs (at most 112 atoms): from 56 s (1 face) to 5.6 min (13 faces) on 16 vCPUs, summing to 7.7 min.", "r²SCAN relaxation in a fixed cell, 3 runs (cell with vacuum): from 38 s (30 atoms, 25 k-points, 5 steps) to 1.8 min (24 atoms, 40 k-points, 13 steps) on 16 vCPUs (AMD EPYC), summing to 3.0 min.", "r²SCAN single point, 4 runs: from 14 s (12 atoms, 693 k-points) to 96 s (30 atoms, 56 k-points, cell with vacuum) on 16 vCPUs, summing to 3.6 min.", "r²SCAN single point, 2 runs (6 atoms): 1.9 min (1,320 k-points) and 2.2 min (1,456 k-points) on 4 vCPUs (Intel Xeon).", "Together these used 4.1 vCPU-hours.", "These runs were for 3 cuts of its faces together."]}}